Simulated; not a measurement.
{"formula": "Mg3CrN4", "space_group": "Pmn2_1", "property": "spin–orbit splittings at the band edges", "method": {"name": "r²SCAN with spin–orbit coupling", "program": "dft", "known_error": "In our tests on 11 semiconductors with no atom heavier than tellurium, r²SCAN's split-off energies were typically 5% under the measured ones (in Carrier and Wei, arXiv:cond-mat/0403409), while its gaps are usually too narrow, and its spin splittings have had only one test against measurement (Sakano et al., arXiv:1205.3005)."}, "notes": ["The bands, and so the gap, were made self-consistent with spin–orbit coupling, with no atom moved.", "Coordinates of k are in the reciprocal axes of the conventional cell.", "The remaining notes are on the crystal's structure and ground state.", "The gap in r²SCAN is typically 20 to 30% too narrow, by our tests."], "structure": {"cell": {"a": 6.556, "b": 5.678, "c": 5.147}, "sites": [["Mg", "2a", 0, 0.1525, 0], ["Mg", "4b", 0.247, 0.3282, 0.4983], ["Cr", "2a", 0, 0.8259, 0.4885], ["N", "2a", 0, 0.1176, 0.5916], ["N", "2a", 0, 0.8214, 0.1561], ["N", "4b", 0.2215, 0.6821, 0.5934]], "relaxed_in": "r²SCAN", "starting_structure": "a calculated one from the Alexandria database"}, "values": {"r²SCAN_gap_without_the_coupling_eV": 2.03, "r²SCAN_gap_with_the_coupling_eV": 2.03, "valence_top_at": "zone-boundary point k = (0, 0.5, 0)", "conduction_bottom_at": "zone-boundary point k = (0.5, 0.5, 0.5)", "valence_spin_splitting_meV": 0, "valence_spin_splitting_coefficient_α_eV_Å": "under 0.05", "conduction_spin_splitting_meV": 0, "conduction_spin_splitting_coefficient_α_eV_Å": "under 0.05"}, "ground_state": {"method": "r²SCAN", "program": "dft", "energy_above_hull_meV_per_atom": 0, "magnetic_order": "none"}, "notes_on_the_results": {"notes": ["Without the coupling, neither edge is a threefold level that lies clear of the other bands, so no split-off energy is given.", "Spins at the valence edge: the band's two branches lie within 1 meV of each other. Near the zone-boundary point k = (0, 0.5, 0) they have no splitting that is linear in k, or one with a coefficient under 0.05 eV Å. The fit gives about 0.011, which is too small to be resolved here.", "Spins at the conduction edge: the band's two branches lie within 1 meV of each other. Near the zone-boundary point k = (0.5, 0.5, 0.5) they have no splitting that is linear in k, or one with a coefficient under 0.05 eV Å. The fit gives about 0.010, which is too small to be resolved here."]}, "run_times": {"this_property": ["r²SCAN+SOC single point with band energies (16 atoms, 48 k-points, with a search for the band edges over many further k-points): 32 s on 16 vCPUs (AMD EPYC)."]}}